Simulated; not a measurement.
{"formula": "Pd2PtAgB", "space_group": "P4/mmm", "property": "electric field gradients and quadrupole couplings", "method": {"name": "r²SCAN", "program": "our DFT code", "known_error": "These runs use's own PAW data, which differ from the ground state's."}, "notes": ["The gradients are for atoms at rest. Vzz is the tensor's principal value of largest size. A coupling is the size of eQVzz/h, for the isotope's tabulated quadrupole moment Q (Stone, IAEA, INDC(NDS)-0833, 2021).", "Spin–orbit coupling is left out, which can move the gradients at and beside Pt. In our tests it moved some heavy elements' by next to nothing, and Bi's in Bi₂Se₃ by over half.", "We haven't compared a gradient at Pt with measurement, so the known error doesn't cover it."], "caution": "Some of these results are doubtful; see the notes after them.", "structure": {"cell": {"a": 4.192, "c": 4.119}, "sites": [["Pd", "2e", 0, 0.5, 0.5], ["Pt", "1a", 0, 0, 0], ["Ag", "1c", 0.5, 0.5, 0], ["B", "1b", 0, 0, 0.5]], "relaxed_in": "r²SCAN", "starting_structure": "a calculated one from the Alexandria database"}, "values": {"sites": {"Pd": {"Vzz_1e21_V_per_m2": 1.55, "asymmetry": 0.2, "isotope": "105Pd", "quadrupole_coupling_size_MHz": 24.7, "highest_NQR_line_MHz": 7.37}, "Pt": {"Vzz_1e21_V_per_m2": -14.2, "asymmetry": 0.0, "Vzz_axis": "along c (towards a neighbouring B)"}, "Ag": {"Vzz_1e21_V_per_m2": 1.58, "asymmetry": 0.0}, "B": {"Vzz_1e21_V_per_m2": -0.49, "asymmetry": 0.0, "isotope": "11B", "quadrupole_coupling_size_MHz": 0.481, "highest_NQR_line_MHz": 0.24}}}, "ground_state": {"method": "r²SCAN", "program": "our DFT code", "energy_above_hull_meV_per_atom": 50, "magnetic_order": "none"}, "notes_on_the_results": {"notes": ["By Löwdin's projections in our DFT code, Pt's d orbitals hold 8.99 electrons, and dxy + dx²−y² − (dxz + dyz)/2 − dz² is +0.45, with z along the axis of Vzz. These counts move charge from anions to cations, so they compare only between sites with like neighbours, and to about 0.03 electron. A positive imbalance makes Vzz more positive, but uneven p orbitals, which aren't counted, often outweigh it.", "The gradient at Pd and Pt is what is left of large parts that cancel. In our repeats of gradients over 0.3 × 10²¹ V/m² that passed our other checks, our DFT code's and VASP's sizes differed by over a quarter at 3 of 36 sites of Pd.", "At Pd, Ag and B, a coarser mesh of k-points may change the gradient by up to a quarter, or by 0.04 × 10²¹ V/m² where it is small."]}, "run_times": {"this_property": ["Our DFT code, r²SCAN single point with electric field gradients (5 atoms, 5,488 k-points): 24 s on 4 vCPUs (Intel Xeon).", "Our DFT code, r²SCAN single point with electric field gradients on a coarser k-mesh as a check (5 atoms, 2,592 k-points): 33 s on 4 vCPUs (Intel Xeon).", "Our DFT code, r²SCAN single point (5 atoms, 1,152 k-points): 14 s on 4 vCPUs (AMD EPYC).", "Together these used 4.7 vCPU-minutes."]}}